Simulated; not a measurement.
{"formula": "Cr5RhIr6", "space_group": "Immm", "property": "relaxed structure and formation energy", "method": {"name": "r²SCAN", "program": "dft", "known_error": "On magnetic metals in our tests, it missed measured formation enthalpies by 0.08 eV per atom and volumes by 2% on average. Its competing phases and elements may have used any of our builds. Put on one zero, their energies agreed within 0.13 meV per atom in nine of ten, but about one magnetic run in fifty ended in another state."}, "notes": ["A learned potential took the relaxation's first steps, and DFT finished it. No distortion of lower symmetry was looked for, except any that an order of spins or orbitals brings, so the crystal may be unstable against one.", "In our tests the cohesive energies of 22 transition metals missed by 0.4 eV per atom on average, and a compound carries its elements' errors in proportion.", "The states at the Fermi level are averaged over about 0.1 eV.", "A label such as Cr1 counts that element's sites, in the structure's order.", "The formation energy is relative to antiferromagnetic bcc Cr, fcc Rh and fcc Ir.", "Our list of phases has no other structure of this formula, so none was compared.", "r²SCAN puts the magnetic metals Cr, Fe and Co too low in energy beside many of their compounds, so one that has been made can seem unstable, most of all where that element is among its competing phases. In our tests, the formation energies of CoSb, Co₂P, Zr₂Co, HfCo₂, FeGe, FeSi and Cr₃Si lay about 0.1 to 0.2 eV per atom above measured ones, but those of Pt's alloys with Cr or Fe (CrPt₃, FePt, FePt₃ and Fe₃Pt) lay about as far below.", "r²SCAN can give a metal moments that are too large, or that the real one lacks, and can choose the wrong order.", "r²SCAN's large moments on Cr made several metals' volumes over 5% too large in our tests."], "structure": {"cell": {"a": 3.815, "b": 7.501, "c": 11.449}, "sites": [["Cr", "2a", 0, 0, 0], ["Cr", "4i", 0, 0, 0.3354], ["Cr", "4j", 0.5, 0, 0.1642], ["Rh", "2d", 0.5, 0, 0.5], ["Ir", "4h", 0, 0.252, 0.5], ["Ir", "8l", 0, 0.2497, 0.1666]], "relaxed_in": "r²SCAN", "before_relaxation": {"source": "a calculated one from the Alexandria database", "space_group": "Immm", "cell": {"a": 3.791, "b": 7.491, "c": 11.424}, "sites": [["Cr", "2a", 0, 0, 0], ["Cr", "4i", 0, 0, 0.3307], ["Cr", "4j", 0.5, 0, 0.1648], ["Rh", "2d", 0.5, 0, 0.5], ["Ir", "4h", 0, 0.2586, 0.5], ["Ir", "8l", 0, 0.2467, 0.1675]]}}, "values": {"formation_energy_eV_per_atom": -0.239, "energy_above_hull_meV_per_atom": 3, "cohesive_energy_eV_per_atom": 5.71, "band_gap_eV": 0.0, "states_at_fermi_level_per_eV_per_atom": 0.82, "unenhanced_sommerfeld_coefficient_mJ_per_K2_per_mol_of_atoms": 1.94, "density_g_per_cm3": 15.37, "volume_Å3_per_atom": 13.65, "magnetic_order": "antiferromagnetic", "kind_of_order_is_decided_in_this_method": true, "net_moment_μB_per_formula_unit": 0.0, "formation_energy_with_spin_orbit_eV_per_atom": -0.242, "band_gap_with_spin_orbit_eV": 0.0, "states_at_fermi_level_with_spin_orbit_per_eV_per_atom": 0.84, "dimensions_of_bonding": 3, "is_polar": false, "nearest_neighbours_Å": {"Cr–Ir": 2.64, "Rh–Ir": 2.68}, "neighbours": {"Cr1": "8 Ir (4 at 2.66 and 4 at 2.67 Å) and 4 Cr at 2.68 Å [cuboctahedron]", "Cr2": "8 Ir (2 at 2.67, 4 at 2.68 and 2 at 2.69 Å), 2 Rh at 2.68 Å and 2 Cr at 2.74 Å [cuboctahedron]", "Cr3": "8 Ir (2 at 2.64, 4 at 2.67 and 2 at 2.70 Å) and 4 Cr (2 at 2.68 and 2 at 2.74 Å) [cuboctahedron]", "Rh": "8 Ir (4 at 2.68 and 4 at 2.69 Å) and 4 Cr at 2.68 Å [cuboctahedron]", "Ir1": "6 Cr (2 at 2.64, 2 at 2.66 and 2 at 2.67 Å), 2 Rh at 2.69 Å and 4 Ir at 2.70 Å [cuboctahedron]", "Ir2": "7 Cr at 2.67 to 2.70 Å, 1 Rh at 2.68 Å and 4 Ir at 2.70 Å [cuboctahedron]"}, "shortest_distances_of_other_pairs_Å": {"Rh–Rh": 3.82}, "lowest_mixture_of_other_formulas": [{"formula": "CrIr", "space_group": "Cmmm", "share_of_atoms": 0.667, "formation_energy_eV_per_atom": -0.253, "structure_is_by_analogy": true}, {"formula": "CrIr3", "space_group": "Pm-3m", "share_of_atoms": 0.222, "formation_energy_eV_per_atom": -0.249, "structure_is_from": "the Materials Project"}, {"formula": "CrRh3", "space_group": "Pm-3m", "share_of_atoms": 0.111, "formation_energy_eV_per_atom": -0.155, "structure_is_from": "the Materials Project"}], "energy_above_that_mixture_meV_per_atom": 3}, "notes_on_the_results": {"notes": ["The values with spin–orbit coupling rest on a further run, with no atom moved and the spins started along c. All the others leave it out. The coupling's change in the states at the Fermi level is only rough, above all near a band's edge, since its tetrahedra aren't corrected for the bands' curvature.", "The hull is built from a list of measured and predicted phases of these elements, in the same method. Most of those were relaxed by a learned potential and then loosely by DFT, which in a few left the potential's cell as it was. Where a further search of such a phase's structure and magnetic order ended lower and lowers the hull, that result counts."]}, "run_times": {"relaxation_and_ground_state": ["The learned potential PET-OMat, first guess at the structure, which DFT may not use (12 atoms): 8 s on 4 vCPUs (AMD EPYC).", "r²SCAN single point (12 atoms, 72 k-points, spin-polarised): 5.9 min on 4 vCPUs (Intel Xeon).", "r²SCAN relaxation, 3 runs (spin-polarised): from 12 s (12 atoms, 288 k-points, 6 steps) to 45 s (24 atoms, 270 k-points, 4 steps) on 16 vCPUs (AMD EPYC), summing to 76 s.", "r²SCAN single point (12 atoms, 300 k-points, light settings): 22 s on 4 vCPUs (Intel Xeon).", "r²SCAN single point, 31 runs (spin-polarised): from 6 s (12 atoms, 360 k-points, light settings) to 55 s (24 atoms, 180 k-points, light settings) on 16 vCPUs, summing to 11 min.", "r²SCAN single point with band energies (24 atoms, 270 k-points, bands at 120 k-points, spin-polarised): 37 s on 16 vCPUs (AMD EPYC).", "r²SCAN single point with density of states (24 atoms, 72 k-points, 576-point k-mesh for the density of states, spin-polarised): 39 s on 16 vCPUs (AMD EPYC).", "r²SCAN+SOC single point with density of states (24 atoms, 72 k-points, 576-point k-mesh for the density of states): 2.1 min on 16 vCPUs (AMD EPYC).", "Together these used 4.6 vCPU-hours."]}}